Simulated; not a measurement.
{"formula": "Ca2Sb", "space_group": "I4/mmm", "property": "point defect", "of": {"defect": "O on Sb's site"}, "method": {"name": "HSE06 supercell at one k-point, with the atoms held where r²SCAN+rVV10 left them after a search in PBEsol, and corrected for its size", "program": "VASP 6.6.1, with our DFT code for the band gap and the permittivities, and pydefect 0.10.1 for the correction", "known_error": "Twenty donors' levels were 0.13 eV from measured ones on average, but the eight deeper than 0.1 eV were 0.3 off and the worst 1.2; those tests had no host whose gap r²SCAN closes."}, "notes": ["Charges from +1 to −1 were calculated, in a supercell of 48 atoms whose images lie 9.5 Å apart. There, at one mean-value k-point, away from Γ, VASP relaxed eleven defect structures with PBEsol, and then, with r²SCAN+rVV10, the best at each charge that the defect held. A relaxation stops, often at its first step in the second functional, once it is predicted to gain under 4 meV more in the first or 8 meV in the second, and that gain is counted. One that runs out of steps may have up to 50 meV left. The size correction (after Kumagai and Oba) uses a static permittivity of 17 to 20 by axis, from our DFT code's perturbation theory with r²SCAN. That functional gives this crystal a direct gap of only 0.19 eV, so the permittivity is a rough one, from a coarse k-mesh that avoids the points of high symmetry.", "Only the nearest neighbours are listed, so longer bonds may be left out."], "caution": "Some of these results are doubtful; see the notes after them.", "values": {"host_band_gap_eV": 0.43}, "structure": {"cell": {"a": 4.74, "c": 16.645}, "sites": [["Ca", "4c", 0, 0.5, 0], ["Ca", "4e", 0, 0, 0.1752], ["Sb", "4e", 0, 0, 0.3644]], "relaxed_in": "r²SCAN+rVV10", "starting_structure": "a calculated one from the Materials Project"}, "ground_state": {"method": "r²SCAN+rVV10", "program": "our DFT code", "energy_above_hull_meV_per_atom": 0, "magnetic_order": "none"}, "notes_on_the_results": {"notes": ["VASP then ran HSE06 on three of the defect's structures and on the perfect cell, with the atoms held. Those are the states that were stable in r²SCAN or might become so, and the hybrid hasn't tested any other charge. The valence-band top is the perfect cell's highest level, moved by r²SCAN's step from its k-point to the true top, and the gap of 0.4 eV is HSE06's by our DFT code. Spin–orbit coupling is left out, and may narrow that gap by up to a few tenths of an eV.", "A carrier that is widely spread in r²SCAN isn't shown to be localised in the hybrid. In so small a cell its exchange with itself and the size correction then make its level too deep, so that isn't settled.", "As the Fermi level rises through the gap, the defect's charge goes from +1 to 0. (+1/0) isn't settled, and came out 0.29 eV above the valence-band top and 0.14 eV below the conduction-band bottom. No negative state was found to be stable in the gap (though the crossing (0/−1) lies only 0.39 eV inside the conduction band).", "Counting from the valence-band top, the study from r²SCAN+rVV10's energies, in the same gap, has (+1/0) not settled.", "At a charge of +1, it has 4 Ca at 2.30 Å, where Sb had 9 Ca at 3.15 to 3.42 Å (of which 5 Ca are now 4.17 to 4.69 Å away), and lies 1.4 Å off the site. At a charge of 0, with one unpaired electron and 44% of the atoms' spin on one O and five Ca, it has 4 Ca at 2.27 Å, where Sb had 9 Ca at 3.15 to 3.42 Å (of which 5 Ca are now 4.18 to 4.70 Å away), and lies 1.6 Å off the site.", "Not every starting structure settled in the search for a distortion that traps an electron at a charge of +1, so a lower state at a charge of 0 may have been missed.", "The remaining notes are on the crystal's structure and ground state.", "In r²SCAN+rVV10, a gap as narrow as this crystal's is often half the real one, or less."]}, "run_times": {"this_property": ["Our DFT code, r²SCAN single point, 2 runs (6 atoms): 4 s (75 k-points) and 7 s (243 k-points) on 4 vCPUs (AMD EPYC).", "Our DFT code, r²SCAN single point with band energies, 2 runs (6 atoms, 147 k-points): 8 s (bands at 10 k-points) and 9 s (bands at 67 k-points) on 4 vCPUs (AMD EPYC).", "Our DFT code, HSE06 single point with band energies, 2 runs (6 atoms, 72 k-points): 44 s (bands at 2 k-points) and 61 s (bands at 3 k-points) on 16 vCPUs (Intel Xeon).", "Our DFT code, r²SCAN single point with band energies (6 atoms, 147 k-points, bands at 4 k-points): 11 s on 4 vCPUs (Intel Xeon).", "Our DFT code, r²SCAN DFPT permittivity and Born charges with their ground state (6 atoms, 75 k-points): 7.8 min on 4 vCPUs (Intel Xeon).", "Our DFT code, r²SCAN DFPT Γ-point phonons with their ground state (6 atoms, 75 k-points): 21 min on 4 vCPUs (Intel Xeon).", "pydefect, finite-size charge corrections, 12 runs: 2 to 4 s each on 4 vCPUs, summing to 33 s.", "Its runs, timed or not, include those on the perfect crystal, and the semilocal search for the defect's structures."]}}